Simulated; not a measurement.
{"series": "I on Te in ZnTe", "what_changes": "the dopant's concentration, and with it the shape of its ordered array", "about": "These values are gathered from the members' own records, and the series may have further members that aren't given here. A pair of members is compared in the methods that have both. The methods disagree on it if two put it in opposite orders, each by more than any stated margin, and it's otherwise too close to tell if one is within that margin. Signs are counted likewise. A percentage is null where the mean size is within the margin. Agreement between methods doesn't show that they're right.", "quantities": [{"quantity": "free electrons for each dopant, with holes negative", "methods_and_checks": ["Plane-wave PAW calculations in VASP 6.6.1 (our patched build) of ordered supercells with the undoped lattice, on r²SCAN's structures (with rVV10 in a layered host), with no spin–orbit coupling. Our own script unfolds their bands onto the host's."], "members": [{"member": "1.56% of the Te sites (2.8×10²⁰ cm⁻³)", "r²SCAN": 1.0, "TASK": 1.0, "LAK": 1.0}, {"member": "3.12% of the Te sites (5.6×10²⁰ cm⁻³)", "HSE06": 1.0, "r²SCAN": 1.0, "TASK": 1.0, "LAK": 1.0}, {"member": "6.25% of the Te sites (1.1×10²¹ cm⁻³)", "HSE06": 1.0, "r²SCAN": 1.0, "TASK": 1.0, "LAK": 1.0}], "agreement": {"margin": 0.15, "all methods": {"on_each_member's_sign": {"agree": 3, "disagree": 0}, "on_each_pair's_order": {"agree": 0, "disagree": 0, "too_close_to_tell": 3}}, "TASK against r²SCAN": {"on_each_member's_sign": {"agree": 3, "disagree": 0}, "on_each_pair's_order": {"agree": 0, "disagree": 0, "too_close_to_tell": 3}, "mean_difference": 0.0, "mean_absolute_difference_as_percent_of_the_mean_size": 0.0, "mean_absolute_difference_in_changes_between_members_as_percent_of_their_mean_size": null}, "LAK against r²SCAN": {"on_each_member's_sign": {"agree": 3, "disagree": 0}, "on_each_pair's_order": {"agree": 0, "disagree": 0, "too_close_to_tell": 3}, "mean_difference": 0.0, "mean_absolute_difference_as_percent_of_the_mean_size": 0.0, "mean_absolute_difference_in_changes_between_members_as_percent_of_their_mean_size": null}, "HSE06 against r²SCAN": {"on_each_member's_sign": {"agree": 2, "disagree": 0}, "on_each_pair's_order": {"agree": 0, "disagree": 0, "too_close_to_tell": 1}, "mean_difference": 0.0, "mean_absolute_difference_as_percent_of_the_mean_size": 0.0, "mean_absolute_difference_in_changes_between_members_as_percent_of_their_mean_size": null}}}, {"quantity": "the change in the gap between the host's band edges, at the undoped lattice, in eV", "methods_and_checks": ["Plane-wave PAW calculations in VASP 6.6.1 (our patched build) of ordered supercells with the undoped lattice, on r²SCAN's structures (with rVV10 in a layered host), with no spin–orbit coupling. Our own script unfolds their bands onto the host's. None of these functionals has the carriers' dynamical screening, which narrows a real doped crystal's gap, and only the hybrid has part of their exchange. The gap's narrowing by carriers missed our check: for Si in β-Ga₂O₃ and Zn in GaAs, HSE06 gave only about 12% of that inferred from measurements, and the meta-GGAs about 5%. For 11 isovalent dopants in tetrahedral hosts and In₂O₃, HSE06's change of gap, with the lattice free, always had the measured sign, and a median error of 0.02 eV, or 18% (15 to 34% in the meta-GGAs). It missed our check on the differences between one host's dopants. The array's shape matters. For 147 dopants in two shapes of cell, scaled to one concentration, r²SCAN's change of gap differed by a median of 0.012 eV (28% of it), and for one in ten by over 0.04 eV, or more than its own size. The edges are the host's own, at Γ and at Γ, and each is the mean of any states that the dopant splits, at one k-point of the cell. Its own states, a split-off one or another valley may lie further into the gap."], "members": [{"member": "1.56% of the Te sites (2.8×10²⁰ cm⁻³)", "r²SCAN": -0.014, "TASK": -0.02, "LAK": -0.021}, {"member": "3.12% of the Te sites (5.6×10²⁰ cm⁻³)", "HSE06": -0.016, "r²SCAN": -0.006, "TASK": -0.023, "LAK": -0.014}, {"member": "6.25% of the Te sites (1.1×10²¹ cm⁻³)", "HSE06": -0.014, "r²SCAN": 0.003, "TASK": 0.003, "LAK": -0.005}], "agreement": {"margin": 0.01, "all methods": {"on_each_member's_sign": {"agree": 1, "disagree": 0, "too_close_to_tell": 2}, "on_each_pair's_order": {"agree": 1, "disagree": 0, "too_close_to_tell": 2}}, "TASK against r²SCAN": {"on_each_member's_sign": {"agree": 1, "disagree": 0, "too_close_to_tell": 2}, "on_each_pair's_order": {"agree": 1, "disagree": 0, "too_close_to_tell": 2}, "mean_difference": -0.00767, "mean_absolute_difference_as_percent_of_the_mean_size": null, "mean_absolute_difference_in_changes_between_members_as_percent_of_their_mean_size": 100.0}, "LAK against r²SCAN": {"on_each_member's_sign": {"agree": 1, "disagree": 0, "too_close_to_tell": 2}, "on_each_pair's_order": {"agree": 1, "disagree": 0, "too_close_to_tell": 2}, "mean_difference": -0.00767, "mean_absolute_difference_as_percent_of_the_mean_size": null, "mean_absolute_difference_in_changes_between_members_as_percent_of_their_mean_size": 5.9}, "HSE06 against r²SCAN": {"on_each_member's_sign": {"agree": 0, "disagree": 0, "too_close_to_tell": 2}, "on_each_pair's_order": {"agree": 0, "disagree": 0, "too_close_to_tell": 1}, "mean_difference": -0.0135, "mean_absolute_difference_as_percent_of_the_mean_size": null, "mean_absolute_difference_in_changes_between_members_as_percent_of_their_mean_size": null}}}, {"quantity": "the Fermi level's depth into the conduction band, in eV", "methods_and_checks": ["Plane-wave PAW calculations in VASP 6.6.1 (our patched build) of ordered supercells with the undoped lattice, on r²SCAN's structures (with rVV10 in a layered host), with no spin–orbit coupling. Our own script unfolds their bands onto the host's. The rise of the absorption edge, or of the Fermi level over the valence edge, missed our check: for 10 donors in oxides and GaN, HSE06's was always above the measured one, by a median of 0.24 eV, or 82%, and the meta-GGAs' by 0.23 to 0.29 eV. It had the right order in 39 of the 41 pairs of one lab's samples that differ by over 0.05 eV. Between two shapes of cell, for 120 donors and acceptors in r²SCAN, the dopant's effect on the Fermi level differed by a median of 0.006 eV (2% of its depth), and for one in ten by over 0.04 eV (9%). Its effect on the mass differed by under 4% of the mass for nine in ten."], "members": [{"member": "1.56% of the Te sites (2.8×10²⁰ cm⁻³)", "r²SCAN": 0.49, "TASK": 0.395, "LAK": 0.404}, {"member": "3.12% of the Te sites (5.6×10²⁰ cm⁻³)", "HSE06": 0.622, "r²SCAN": 0.583, "TASK": 0.484, "LAK": 0.496}, {"member": "6.25% of the Te sites (1.1×10²¹ cm⁻³)", "HSE06": 0.757, "r²SCAN": 0.709, "TASK": 0.602, "LAK": 0.594}], "agreement": {"margin": 0.03, "all methods": {"on_each_member's_sign": {"agree": 3, "disagree": 0}, "on_each_pair's_order": {"agree": 3, "disagree": 0}}, "TASK against r²SCAN": {"on_each_member's_sign": {"agree": 3, "disagree": 0}, "on_each_pair's_order": {"agree": 3, "disagree": 0}, "mean_difference": -0.1, "mean_absolute_difference_as_percent_of_the_mean_size": 16.9, "mean_absolute_difference_in_changes_between_members_as_percent_of_their_mean_size": 5.5}, "LAK against r²SCAN": {"on_each_member's_sign": {"agree": 3, "disagree": 0}, "on_each_pair's_order": {"agree": 3, "disagree": 0}, "mean_difference": -0.096, "mean_absolute_difference_as_percent_of_the_mean_size": 16.2, "mean_absolute_difference_in_changes_between_members_as_percent_of_their_mean_size": 13.2}, "HSE06 against r²SCAN": {"on_each_member's_sign": {"agree": 2, "disagree": 0}, "on_each_pair's_order": {"agree": 1, "disagree": 0}, "mean_difference": 0.0435, "mean_absolute_difference_as_percent_of_the_mean_size": 6.7, "mean_absolute_difference_in_changes_between_members_as_percent_of_their_mean_size": 7.1}}}, {"quantity": "the electrons' optical mass, in free electron masses", "methods_and_checks": ["Plane-wave PAW calculations in VASP 6.6.1 (our patched build) of ordered supercells with the undoped lattice, on r²SCAN's structures (with rVV10 in a layered host), with no spin–orbit coupling. Our own script unfolds their bands onto the host's. The masses missed our check against measured plasma energies: for 10 pairs of host and dopant, HSE06's median error was 32%, and the meta-GGAs' 19 to 34%. In HSE06, Mo in In₂O₃ got no mass, and counts as a miss. P in Ge was within 1%, Sn in In₂O₃ about 10% too light, C in GaAs 45% too heavy, and Nb in SrTiO₃ 65% too light. Two labs' masses for Al in ZnO themselves differ by a factor of 1.8. Between two shapes of cell, for 120 donors and acceptors in r²SCAN, the dopant's effect on the Fermi level differed by a median of 0.006 eV (2% of its depth), and for one in ten by over 0.04 eV (9%). Its effect on the mass differed by under 4% of the mass for nine in ten."], "members": [{"member": "1.56% of the Te sites (2.8×10²⁰ cm⁻³)", "r²SCAN": 0.236, "TASK": 0.255, "LAK": 0.238}, {"member": "3.12% of the Te sites (5.6×10²⁰ cm⁻³)", "HSE06": 0.252, "r²SCAN": 0.258, "TASK": 0.277, "LAK": 0.261}, {"member": "6.25% of the Te sites (1.1×10²¹ cm⁻³)", "HSE06": 0.282, "r²SCAN": 0.29, "TASK": 0.312, "LAK": 0.298}], "agreement": {"margin": 0.02, "all methods": {"on_each_member's_sign": {"agree": 3, "disagree": 0}, "on_each_pair's_order": {"agree": 3, "disagree": 0}}, "TASK against r²SCAN": {"on_each_member's_sign": {"agree": 3, "disagree": 0}, "on_each_pair's_order": {"agree": 3, "disagree": 0}, "mean_difference": 0.02, "mean_absolute_difference_as_percent_of_the_mean_size": 7.7, "mean_absolute_difference_in_changes_between_members_as_percent_of_their_mean_size": 5.6}, "LAK against r²SCAN": {"on_each_member's_sign": {"agree": 3, "disagree": 0}, "on_each_pair's_order": {"agree": 3, "disagree": 0}, "mean_difference": 0.00433, "mean_absolute_difference_as_percent_of_the_mean_size": 1.7, "mean_absolute_difference_in_changes_between_members_as_percent_of_their_mean_size": 11.1}, "HSE06 against r²SCAN": {"on_each_member's_sign": {"agree": 2, "disagree": 0}, "on_each_pair's_order": {"agree": 1, "disagree": 0}, "mean_difference": -0.007, "mean_absolute_difference_as_percent_of_the_mean_size": 2.6, "mean_absolute_difference_in_changes_between_members_as_percent_of_their_mean_size": 6.3}}}, {"quantity": "the electrons' optical mass over that of the undoped host's rigid bands with as many, less one, in %", "methods_and_checks": ["Plane-wave PAW calculations in VASP 6.6.1 (our patched build) of ordered supercells with the undoped lattice, on r²SCAN's structures (with rVV10 in a layered host), with no spin–orbit coupling. Our own script unfolds their bands onto the host's. Between two shapes of cell, for 120 donors and acceptors in r²SCAN, the dopant's effect on the Fermi level differed by a median of 0.006 eV (2% of its depth), and for one in ten by over 0.04 eV (9%). Its effect on the mass differed by under 4% of the mass for nine in ten."], "members": [{"member": "1.56% of the Te sites (2.8×10²⁰ cm⁻³)", "r²SCAN": 3.0, "TASK": 2.0, "LAK": 2.0}, {"member": "3.12% of the Te sites (5.6×10²⁰ cm⁻³)", "HSE06": 3.0, "r²SCAN": 3.0, "TASK": 3.0, "LAK": 3.0}, {"member": "6.25% of the Te sites (1.1×10²¹ cm⁻³)", "HSE06": 3.0, "r²SCAN": 3.0, "TASK": 3.0, "LAK": 3.0}], "agreement": {"margin": 8.0, "all methods": {"on_each_member's_sign": {"agree": 0, "disagree": 0, "too_close_to_tell": 3}, "on_each_pair's_order": {"agree": 0, "disagree": 0, "too_close_to_tell": 3}}, "TASK against r²SCAN": {"on_each_member's_sign": {"agree": 0, "disagree": 0, "too_close_to_tell": 3}, "on_each_pair's_order": {"agree": 0, "disagree": 0, "too_close_to_tell": 3}, "mean_difference": -0.333, "mean_absolute_difference_as_percent_of_the_mean_size": null, "mean_absolute_difference_in_changes_between_members_as_percent_of_their_mean_size": null}, "LAK against r²SCAN": {"on_each_member's_sign": {"agree": 0, "disagree": 0, "too_close_to_tell": 3}, "on_each_pair's_order": {"agree": 0, "disagree": 0, "too_close_to_tell": 3}, "mean_difference": -0.333, "mean_absolute_difference_as_percent_of_the_mean_size": null, "mean_absolute_difference_in_changes_between_members_as_percent_of_their_mean_size": null}, "HSE06 against r²SCAN": {"on_each_member's_sign": {"agree": 0, "disagree": 0, "too_close_to_tell": 2}, "on_each_pair's_order": {"agree": 0, "disagree": 0, "too_close_to_tell": 1}, "mean_difference": 0.0, "mean_absolute_difference_as_percent_of_the_mean_size": null, "mean_absolute_difference_in_changes_between_members_as_percent_of_their_mean_size": null}}}, {"quantity": "the rise of the vertical absorption edge with electrons, at the undoped lattice, in eV", "methods_and_checks": ["Plane-wave PAW calculations in VASP 6.6.1 (our patched build) of ordered supercells with the undoped lattice, on r²SCAN's structures (with rVV10 in a layered host), with no spin–orbit coupling. Our own script unfolds their bands onto the host's. None of these functionals has the carriers' dynamical screening, which narrows a real doped crystal's gap, and only the hybrid has part of their exchange. The rise of the absorption edge, or of the Fermi level over the valence edge, missed our check: for 10 donors in oxides and GaN, HSE06's was always above the measured one, by a median of 0.24 eV, or 82%, and the meta-GGAs' by 0.23 to 0.29 eV. It had the right order in 39 of the 41 pairs of one lab's samples that differ by over 0.05 eV."], "members": [{"member": "1.56% of the Te sites (2.8×10²⁰ cm⁻³)", "r²SCAN": 0.508, "TASK": 0.407, "LAK": 0.411}, {"member": "3.12% of the Te sites (5.6×10²⁰ cm⁻³)", "HSE06": 0.65, "r²SCAN": 0.618, "TASK": 0.502, "LAK": 0.517}, {"member": "6.25% of the Te sites (1.1×10²¹ cm⁻³)", "HSE06": 0.801, "r²SCAN": 0.766, "TASK": 0.665, "LAK": 0.634}], "agreement": {"margin": 0.03, "all methods": {"on_each_member's_sign": {"agree": 3, "disagree": 0}, "on_each_pair's_order": {"agree": 3, "disagree": 0}}, "TASK against r²SCAN": {"on_each_member's_sign": {"agree": 3, "disagree": 0}, "on_each_pair's_order": {"agree": 3, "disagree": 0}, "mean_difference": -0.106, "mean_absolute_difference_as_percent_of_the_mean_size": 16.8, "mean_absolute_difference_in_changes_between_members_as_percent_of_their_mean_size": 5.8}, "LAK against r²SCAN": {"on_each_member's_sign": {"agree": 3, "disagree": 0}, "on_each_pair's_order": {"agree": 3, "disagree": 0}, "mean_difference": -0.11, "mean_absolute_difference_as_percent_of_the_mean_size": 17.4, "mean_absolute_difference_in_changes_between_members_as_percent_of_their_mean_size": 13.6}, "HSE06 against r²SCAN": {"on_each_member's_sign": {"agree": 2, "disagree": 0}, "on_each_pair's_order": {"agree": 1, "disagree": 0}, "mean_difference": 0.0335, "mean_absolute_difference_as_percent_of_the_mean_size": 4.8, "mean_absolute_difference_in_changes_between_members_as_percent_of_their_mean_size": 2.0}}}, {"quantity": "the change in the gap once the lattice is free, in eV", "methods_and_checks": ["Plane-wave PAW calculations in VASP 6.6.1 (our patched build) of ordered supercells with the undoped lattice, on r²SCAN's structures (with rVV10 in a layered host), with no spin–orbit coupling. Our own script unfolds their bands onto the host's. None of these functionals has the carriers' dynamical screening, which narrows a real doped crystal's gap, and only the hybrid has part of their exchange. The gap's narrowing by carriers missed our check: for Si in β-Ga₂O₃ and Zn in GaAs, HSE06 gave only about 12% of that inferred from measurements, and the meta-GGAs about 5%. For 11 isovalent dopants in tetrahedral hosts and In₂O₃, HSE06's change of gap, with the lattice free, always had the measured sign, and a median error of 0.02 eV, or 18% (15 to 34% in the meta-GGAs). It missed our check on the differences between one host's dopants. The array's shape matters. For 147 dopants in two shapes of cell, scaled to one concentration, r²SCAN's change of gap differed by a median of 0.012 eV (28% of it), and for one in ten by over 0.04 eV, or more than its own size. The edges are the host's own, at Γ and at Γ, and each is the mean of any states that the dopant splits, at one k-point of the cell. Its own states, a split-off one or another valley may lie further into the gap. To that is added the undoped host's change of gap, in r²SCAN, under the strain that would free the doped cell."], "members": [{"member": "3.12% of the Te sites (5.6×10²⁰ cm⁻³)", "HSE06": -0.067, "r²SCAN": -0.057, "TASK": -0.075, "LAK": -0.065}, {"member": "6.25% of the Te sites (1.1×10²¹ cm⁻³)", "HSE06": -0.103, "r²SCAN": -0.087, "TASK": -0.086, "LAK": -0.094}], "agreement": {"margin": 0.01, "all methods": {"on_each_member's_sign": {"agree": 2, "disagree": 0}, "on_each_pair's_order": {"agree": 1, "disagree": 0}}, "r²SCAN against HSE06": {"on_each_member's_sign": {"agree": 2, "disagree": 0}, "on_each_pair's_order": {"agree": 1, "disagree": 0}, "mean_difference": 0.013, "mean_absolute_difference_as_percent_of_the_mean_size": 15.3, "mean_absolute_difference_in_changes_between_members_as_percent_of_their_mean_size": 16.7}, "TASK against HSE06": {"on_each_member's_sign": {"agree": 2, "disagree": 0}, "on_each_pair's_order": {"agree": 1, "disagree": 0}, "mean_difference": 0.0045, "mean_absolute_difference_as_percent_of_the_mean_size": 14.7, "mean_absolute_difference_in_changes_between_members_as_percent_of_their_mean_size": 69.4}, "LAK against HSE06": {"on_each_member's_sign": {"agree": 2, "disagree": 0}, "on_each_pair's_order": {"agree": 1, "disagree": 0}, "mean_difference": 0.0055, "mean_absolute_difference_as_percent_of_the_mean_size": 6.5, "mean_absolute_difference_in_changes_between_members_as_percent_of_their_mean_size": 19.4}}}, {"quantity": "the lattice's mean linear strain over the dopants' density, in Å³", "methods_and_checks": ["r²SCAN in VASP 6.6.1 (our patched build): the stress of an ordered supercell, relaxed at the undoped lattice, over the host's stiffness. Against measured lattices, for 17 dopants in Si, Ge, diamond, GaAs, GaSb and two oxides, the median error in the strain over the dopants' density was 0.25 Å³, or 9%, with every sign right, which passed our check. In those oxides, Nb's in SrTiO₃ was 1% too large, and Sn's in In₂O₃ 37% too small. It has no layered host. "], "members": [{"member": "3.12% of the Te sites (5.6×10²⁰ cm⁻³)", "r²SCAN": 5.99}, {"member": "6.25% of the Te sites (1.1×10²¹ cm⁻³)", "r²SCAN": 5.22}]}]}